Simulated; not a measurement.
{"series": "Knocking atoms off bare NiAl(110), along the normal", "what_changes": "the kicked atoms", "about": "These values are gathered from the members' own records, and the series may have further members that aren't given here. A pair of members is compared in the methods that have both. The methods disagree on it if two put it in opposite orders, each by more than any stated margin, and it's otherwise too close to tell if one is within that margin. Signs are counted likewise. A percentage is null where the mean size is within the margin. Agreement between methods doesn't show that they're right.", "quantities": [{"quantity": "the least kick that takes it off, in eV", "methods_and_checks": ["Molecular dynamics in r²SCAN in VASP, on few k-points, with each threshold found to within 3%. Where surfaces are compared, each has one site, chosen for its few bonds to the host, and beside a foreign atom if any is. It needn't be the easiest site. A group's atoms all get the same velocity, and the threshold for a recoil of just one of them could be quite different. A sample was searched again in other functionals. Three thresholds in r²SCAN were checked against electron-beam damage. A threshold's largest part is the energy to free an atom, which was checked by 24 elements' cohesive energies, without zero-point or spin–orbit terms. In r²SCAN those are a mean of 0.36 eV (6%) off, and the differences between elements 0.51 eV (25%), of which 94% have the right sign. The three thresholds meet the marks that were set beforehand, and those differences miss theirs, of 20%. Neither check has a surface of this sort, so it's unchecked."], "members": [{"member": "Al from atom 57, with 10 bonds to Al and Ni", "r²SCAN": 6.42}, {"member": "Ni from atom 48, with 10 bonds to Al and Ni", "r²SCAN": 6.06}]}, {"quantity": "the frozen removal energy, in eV", "methods_and_checks": ["In VASP, on few k-points. The energy to take the kicked atoms far away with every atom frozen, theirs and the slab's, as single points on the r²SCAN structure. The slab and the free atoms are each neutral, and each the lowest that a few starting spins led to. The other methods start from r²SCAN's electronic states, and only rVV10 has long-range dispersion. Nothing relaxes, so it's more than a desorption energy. It can't be measured."], "members": [{"member": "Al from atom 57, with 10 bonds to Al and Ni", "r²SCAN": 6.27, "r²SCAN+rVV10": 6.47, "PBEsol": 6.45, "RPBE": 5.31}, {"member": "Ni from atom 48, with 10 bonds to Al and Ni", "r²SCAN": 5.96, "r²SCAN+rVV10": 6.17, "PBEsol": 6.77, "RPBE": 5.38}], "agreement": {"margin": 0.1, "all methods": {"on_each_member's_sign": {"agree": 2, "disagree": 0}, "on_each_pair's_order": {"agree": 0, "disagree": 1}}, "r²SCAN+rVV10 against r²SCAN": {"on_each_member's_sign": {"agree": 2, "disagree": 0}, "on_each_pair's_order": {"agree": 1, "disagree": 0}, "mean_difference": 0.205, "mean_absolute_difference_as_percent_of_the_mean_size": 3.4, "mean_absolute_difference_in_changes_between_members_as_percent_of_their_mean_size": 3.2}, "PBEsol against r²SCAN": {"on_each_member's_sign": {"agree": 2, "disagree": 0}, "on_each_pair's_order": {"agree": 0, "disagree": 1}, "mean_difference": 0.495, "mean_absolute_difference_as_percent_of_the_mean_size": 8.1, "mean_absolute_difference_in_changes_between_members_as_percent_of_their_mean_size": 203.2}, "RPBE against r²SCAN": {"on_each_member's_sign": {"agree": 2, "disagree": 0}, "on_each_pair's_order": {"agree": 0, "disagree": 0, "too_close_to_tell": 1}, "mean_difference": -0.77, "mean_absolute_difference_as_percent_of_the_mean_size": 12.6, "mean_absolute_difference_in_changes_between_members_as_percent_of_their_mean_size": 122.6}}}]}